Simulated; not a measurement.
{"formula": "RbCeMnS3", "space_group": "Cmcm", "property": "a calculation that gave no result", "of": {"calculation": "magnetocrystalline anisotropy", "settings": {"functional": "r2SCAN", "self-consistent": false}}, "method": {"name": "magnetocrystalline anisotropy, for the crystal as relaxed in r²SCAN+rVV10", "program": "dft"}, "notes": ["The remaining notes are on the crystal's structure and ground state.", "r²SCAN leaves the 4f electron of trivalent Ce at the Fermi level, which can make an insulator a metal. A partly filled 4f shell has several states in r²SCAN, and a calculation can end in one that is up to 0.1 eV per atom above the lowest.", "Beside the open 4f shell of trivalent Ce, Eu or Yb, the gap in r²SCAN+rVV10 usually opens at the 4f levels, and was 4 to 8 times too narrow in our tests on five oxides.", "r²SCAN+rVV10 can choose the wrong magnetic order, or give one to a crystal that really has none."], "structure": {"cell": {"a": 4.171, "b": 14.301, "c": 11.089}, "sites": [["Rb", "4c", 0, 0.2592, 0.25], ["Ce", "4a", 0, 0, 0], ["Mn", "4c", 0, 0.5371, 0.25], ["S", "4c", 0, 0.9455, 0.25], ["S", "8f", 0, 0.3758, 0.5699]], "relaxed_in": "r²SCAN+rVV10", "starting_structure": "a calculated one from the Alexandria database"}, "ground_state": {"method": "r²SCAN+rVV10", "program": "dft", "energy_above_hull_meV_per_atom": 31, "magnetic_order": "antiferromagnetic"}, "notes_on_the_results": {"notes": ["The anisotropy is not settled, since the spins' response to spin–orbit coupling comes out unstable. An unstable response may be the method's fault, or the calculated collinear order may be no minimum."]}, "run_times": {"this_calculation": ["r²SCAN single point with force-theorem magnetic anisotropy, stopped by an error, 3 runs (24 atoms, 24 k-points, spin-polarised): 5.3 to 7.3 min each on 16 vCPUs (Intel Xeon), summing to 18 min."]}}